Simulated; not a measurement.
{"formula": "Ca2Ta2O6F", "space_group": "Fd-3m", "property": "electric field gradients and quadrupole couplings", "method": {"name": "r²SCAN", "program": "dft", "known_error": "In our tests on 74 crystals, none a known magnet or with a U, 83 quadrupole couplings lay typically 10% from the measured ones, but small ones can be far off, and in four salts with nearly degenerate d orbitals Fe's Mössbauer splittings were mostly 1.6 to 3 times too large."}, "notes": ["The gradients are for atoms at rest. Vzz is the tensor's principal value of largest size. A coupling is the size of eQVzz/h, for the isotope's tabulated quadrupole moment Q (Stone, IAEA, INDC(NDS)-0833, 2021).", "Spin–orbit coupling is left out, which can move the gradients at and beside Ta. In our tests it moved some heavy elements' by next to nothing, and Bi's in Bi₂Se₃ by over half.", "The gradients are those of the magnetic state, whose order, uneven filling of the orbitals or slight distortion can give a site a gradient or an asymmetry that the structure's symmetry forbids. Where it makes a site's atoms differ, the largest is given. An NQR line leaves out the hyperfine field of that order, which would split it.", "The remaining notes are on the crystal's structure and ground state.", "Without a U, r²SCAN can turn an insulating oxide or halide with moments into a metal.", "r²SCAN can give a metal moments that are too large, or that the real one lacks, and can choose the wrong order."], "caution": "Some of these results are doubtful; see the notes after them.", "structure": {"origin_choice": 2, "cell": {"a": 10.333}, "sites": [["Ca", "16c", 0, 0, 0], ["Ta", "16d", 0.5, 0.5, 0.5], ["O", "48f", 0.4166, 0.125, 0.125], ["F", "8a", 0.125, 0.125, 0.125]], "relaxed_in": "r²SCAN", "starting_structure": "a measured one from the Crystallography Open Database"}, "values": {"sites": {"Ca": {"Vzz_1e21_V_per_m2": -0.87, "asymmetry": 0.0, "isotope": "43Ca", "quadrupole_coupling_size_MHz": 0.853, "highest_NQR_line_MHz": 0.183}, "Ta": {"Vzz_1e21_V_per_m2": 18.4, "asymmetry": 0.0, "isotope": "181Ta", "quadrupole_coupling_size_MHz": 1407, "highest_NQR_line_MHz": 302}, "O": {"Vzz_1e21_V_per_m2": -0.72, "asymmetry": 0.81, "Vzz_axis": "along ⟨110⟩", "isotope": "17O", "quadrupole_coupling_size_MHz": 0.446, "highest_NQR_line_MHz": 0.122}, "F": {"Vzz_1e21_V_per_m2": 0.0}}}, "ground_state": {"method": "r²SCAN", "program": "dft", "energy_above_hull_meV_per_atom": 77, "magnetic_order": "ferromagnetic"}, "notes_on_the_results": {"notes": ["By Löwdin's projections, O's p orbital along the axis of Vzz holds 1.69 electrons, and the two across it 1.66 each on average. These counts move charge from anions to cations, so they compare only between sites with like neighbours, and to about 0.03 electron. In our tests an imbalance of under 0.2 electron followed the gradient poorly.", "At Ca and Ta, a coarser mesh of k-points may change the gradient by up to a quarter, or by 0.04 × 10²¹ V/m² where it is small.", "Where the asymmetry is near 1, Vzz's sign and axis say little.", "The remaining notes are on the crystal's structure and ground state.", "The Ta ions lie on a symmetry axis and, by a rough count from the net moment, may have their d level partly filled, and no run started from a Jahn–Teller distortion that alternates from ion to ion. So r²SCAN could have missed a gap that needs such a distortion, or an order of the orbitals or charges."]}, "run_times": {"this_property": ["r²SCAN single point with electric field gradients, 2 runs (22 atoms, spin-polarised): 12 s (9×9×9 k-mesh) and 15 s (7×7×7 k-mesh) on 16 vCPUs (AMD EPYC).", "r²SCAN single point (22 atoms, 7×7×7 k-mesh, spin-polarised): 17 s on 16 vCPUs (AMD EPYC).", "Together these used 12 vCPU-minutes."]}}